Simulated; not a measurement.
{"formula": "Co2MnGa", "space_group": "Fm-3m", "property": "dilute substitutional solute", "of": {"solute": "Nb"}, "method": {"name": "r²SCAN supercell, relaxed in a fixed cell and corrected for its strain", "program": "dft", "known_error": "In pure non-magnetic metals, plain r²SCAN missed 22 measured heats of solution by 0.13 eV on average and up to 0.5, 32 changes of volume by 0.6 Å³ and up to 3.8, with transition metals' the worst, and 18 bindings with a vacancy by 0.07 eV and up to 0.2, and all three heats at saturation were 0.3 to 0.7 eV too high; no compound was checked; no magnet was checked in this functional."}, "notes": ["One atom of Nb took the place of one of Mn or Ga or Co in a ferromagnetic supercell of 64 atoms that repeats every 9.8 Å, and the atoms were relaxed in the fixed cell. Each of three unlike sites was calculated.", "The remaining notes are on the crystal's structure and ground state.", "r²SCAN puts the magnetic metals Cr, Fe and Co too low in energy beside many of their compounds, so one that has been made can seem unstable, most of all where that element is among its competing phases.", "r²SCAN can give a metal moments that are too large, or that the real one lacks, and can choose the wrong order."], "structure": {"cell": {"a": 5.677}, "sites": [["Co", "8c", 0.25, 0.25, 0.25], ["Mn", "4a", 0, 0, 0], ["Ga", "4b", 0.5, 0.5, 0.5]], "relaxed_in": "r²SCAN", "starting_structure": "a calculated one from the Materials Project"}, "values": {"replaces": "Mn", "heat_of_solution_from_its_element_eV": -0.9, "chemical_potential_of_the_replaced_atom_for_that_heat_from_its_element_eV": -0.34, "heat_of_solution_at_saturation_eV": -0.07, "change_of_volume_Å3_per_solute_atom": 6.8, "solute_moment_μB": -0.3}, "ground_state": {"method": "r²SCAN", "program": "dft", "energy_above_hull_meV_per_atom": 1, "magnetic_order": "ferromagnetic"}, "notes_on_the_results": {"notes": ["Its heat of solution on Mn is −0.90 eV, counted from bcc Nb (space group Im-3m), so dissolving it gives off heat. That is for the growth of the host that favours the solute most, with a chemical potential, counted from the element at 0 K, of −0.34 eV for Mn, in equilibrium with solid Mn₄Co₁₁Ga₅ (structure by analogy), solid Mn₂CoGa from our own calculations and solid Mn₂Co₅Ga₃ (structure by analogy). The heat would be −0.38 eV on Ga and 0.93 eV on Co, in the growth that favours each. So those differences needn't be site preferences. The Nb prefers the site of Mn to that of Ga by 0.65 eV where the host is grown poorest in Mn or Co, and the site of Mn to that of Ga by 0.47 eV where it is poorest in Ga. At saturation the heat on Mn is −0.07 eV, with chemical potentials, counted from the elements at 0 K, of −0.78 eV for Nb and −0.30 eV for Mn, in equilibrium with solid Mn₄Co₁₁Ga₅ (structure by analogy), solid Mn₂CoGa from our own calculations and solid Co₂NbGa from the Materials Project. That heat depends on how stable solid Mn₄Co₁₁Ga₅ and solid Mn₂CoGa really are, for which only a predicted structure was used. With little or no cost even then, it may dissolve far beyond the dilute limit, or form a compound that isn't listed.", "With the Nb on Mn, relaxing moves the nearest atoms: 8 Co by 0.02 Å outwards; 6 Ga by 0.04 Å outwards. The Nb stays on the site, and as nearest neighbours has 8 Co at 2.48 Å and 6 Ga at 2.88 Å. By the cell's stress and the host's bulk modulus, each atom of Nb would swell the crystal by 6.8 Å³, or 59% of a mean atom's volume. For the fixed cell's strain, 0.02 eV has been taken off its energy there. The Nb has a moment of 0.26 μB, against the host's. It changes the crystal's net moment by −3.73 μB.", "On Ga the Nb would change the volume by +7.9 Å³, has a moment of 0.33 μB against the host's, and has 8 Co at 2.47 Å and 6 Mn at 2.88 Å. On Co it would change the volume by +13.0 Å³, has a moment of 0.24 μB against the host's, and has 4 Mn at 2.56 Å, 4 Ga at 2.61 Å and 6 Co at 2.78 Å.", "No site between the atoms was calculated. Each cell was relaxed again after the Nb had been pushed 0.3 Å off its place, so that no symmetry could hold it. That gained no more than 0.02 eV. A lower form may still have been missed. Zero-point motion and the entropy of vibrations are left out."]}, "run_times": {"this_property": ["Choice of a supercell: 3 s on 16 vCPUs (AMD EPYC).", "r²SCAN single point (4 atoms, 3,456 k-points, spin-polarised): 11 s on 4 vCPUs (AMD EPYC).", "r²SCAN single point, 2 runs (4 atoms, 3,456 k-points, spin-polarised): 10 to 11 s each on 4 vCPUs (AMD EPYC).", "r²SCAN single point, 9 runs (64 atoms, spin-polarised): from 19 s (3×3×3 k-mesh) to 2.3 min (6×6×6 k-mesh) on 16 vCPUs (AMD EPYC), summing to 8.0 min.", "r²SCAN relaxation in a fixed cell, 9 runs (64 atoms, 3×3×3 k-mesh, spin-polarised): from 26 s (4 steps) to 4.8 min (5 steps) on 16 vCPUs (AMD EPYC), summing to 16 min.", "Together these used 6.5 vCPU-hours.", "Its runs, timed or not, include those on the perfect crystal, but not any shared ones behind its elements' energies and its competing phases."]}}